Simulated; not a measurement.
{"property": "binding energies and charge levels of a defect pair", "host": "wurtzite AlN", "formula": "AlN", "space_group": "P6_3mc", "defect": "Ga on a site of Al next to S on a site of N", "symbol": "Ga_Al–S_N", "method": "The defects' values and the gaps are calculated by DFT, and not measured. The main ones are the hybrid HSE06's, with PBE0's and r²SCAN's beside them where those were obtained. The program is the DFT code, a plane-wave PAW code, at 420 eV, with one mean-value k-point in each supercell. In every functional the cell is held at r²SCAN's lattice, and the host's sites and the distances between them are r²SCAN's. At each charge r²SCAN relaxed many starts in the small cell (sites, bonds made or broken, spins and random moves), and the best of those in the main cell. HSE06 then relaxed the best few at the charges that might be stable, with further starts where a carrier might settle on one atom. PBE0, whose gap is wider, relaxed HSE06's lowest states again. Charged cells have Kumagai and Oba's correction (Phys. Rev. B 89, 195205), by our own code, with the static permittivity. Band edges are the perfect crystal's in the same functional, a hybrid's from a coarse mesh plus r²SCAN's change to a fine one, and they aren't shifted to the measured gap. As a check of the size, r²SCAN's lowest structures were relaxed again in the large cell. There is no spin–orbit coupling, dispersion term or vibrational energy. Each run's spin is collinear and fixed. Open shells with no net spin were tried only on dangling bonds in a covalent crystal, or where some moments had turned over by themselves. Holes on separate anions were mostly tried only with parallel spins, so their net spin is undecided.", "known_error": "Against 60 measured levels of pairs, most of them in Si and none a deep one in an oxide, this method's HSE06 missed by 0.09 eV on average and by at most 0.42, so close levels or spins may be in the wrong order, and 14 of the 60 came out metastable or at or beyond a band's edge. Against 18 measured binding energies HSE06 missed by 0.21 eV on average and by at most 0.74, nearly always binding too strongly. Other functionals' values weren't checked against measurements. Levels in wide-gap oxides and nitrides are probably less sure, since they move with the share of exact exchange. The large cell moved about 95% of r²SCAN's levels and bindings by 0.09 eV or less, though it tends to move a layered host's further. Searching 61 defects again, with three times the random moves, found a lower state in HSE06 for 5 of them, by 0.2 to 0.5 eV, and at 7 of 183 stable charges.", "definitions": "The two parts are nearest neighbours of their kinds of site, and an interstitial lies beside its partner or on an atom beside it. A binding energy is the separate parts' energy less the pair's, so it's positive where they attract. At a fixed charge the parts share it in the cheapest way that their counted states allow, which may leave a hole (h⁺) or an electron (e⁻) to the crystal. At a given Fermi level each has its own stable charge, and electrons come and go at that level. A neutral defect is the lowest of its neutral state and its charged ones with their carriers given to the crystal, at the band's edge or self-trapped. Each charge has the lowest sites, shape and spin that were found for it, so a level may join states on unlike sites. Levels are thermodynamic. Stable charges, structures and unlabelled values are HSE06's. A level at or just beyond an edge is of a localised state, and may lie inside the real gap, above all where HSE06's is too narrow. Another functional's values are for the same charges, from its own valence band, and may lie outside its own gap. They're left out where no such state was obtained in it, or its lowest isn't counted. A state isn't counted if a carrier has over 30% of its weight spread on the far half of the atoms, so shallow, hydrogen-like levels are missing, and such a donor or acceptor shows as charged across the gap. Nor is one in which the host breaks down at an extreme charge, by joining its anions with more holes than the parts bring or by further atoms leaving their sites, though most that have a milder charge's shape do count, as do most pairs with v_O at +2. Such states weren't searched in full. A state's energy is its cell's less the perfect cell's, with its electrons exchanged at the valence band's top and no reservoir for its atoms. Its nearest atoms are in Å from its middle. An atom's moment is the spin in its share of the cell, which can be a neighbour's dangling bond's. A small v is a vacancy.", "notes_with_values_in_HSE06_unless_they_name_another_method": [], "band_gap_eV": {"HSE06": 5.6, "PBE0": 6.32, "r2SCAN": 4.88}, "binding_energies": {"at_fixed_charge": [{"reaction": "Ga_Al(0) + S_N(+1) → Ga_Al–S_N(+1)", "binding_eV": {"HSE06": 0.13, "PBE0": 0.13, "r2SCAN": 0.15, "r2SCAN_in_the_large_cell": 0.15}}, {"reaction": "Ga_Al(0) + S_N(0) → Ga_Al–S_N(0)", "binding_eV": {"HSE06": 0.24, "PBE0": 0.24, "r2SCAN": 0.27, "r2SCAN_in_the_large_cell": 0.29}}, {"reaction": "Ga_Al(0) + S_N(0) + e⁻ → Ga_Al–S_N(-1)", "binding_eV": {"HSE06": 0.55}}], "by_fermi_level_in_HSE06": [{"fermi_level": "the valence band's top", "reaction": "Ga_Al(0) + S_N(+1) → Ga_Al–S_N(+1)", "binding_eV": {"HSE06": 0.13}}, {"fermi_level": "mid-gap", "reaction": "Ga_Al(0) + S_N(+1) → Ga_Al–S_N(+1)", "binding_eV": {"HSE06": 0.13}}, {"fermi_level": "the conduction band's bottom", "reaction": "Ga_Al(0) + S_N(0) + e⁻ → Ga_Al–S_N(-1)", "binding_eV": {"HSE06": 0.55}}], "between_neutral_defects_in_HSE06": {"binding_eV": {"HSE06": 0.24}, "with_their_carriers_in_the_crystal": []}, "further_apart_in_r2SCAN": {"charge": 1, "about": "Some pairings beyond nearest neighbours, on the nearest pair's kinds of site, each relaxed once at its spin, with no search. A negative energy means that it's bound more strongly.", "pairings": [{"sites_apart_Å": 3.08, "energy_above_the_nearest_pair_eV": {"r2SCAN": 0.12}}, {"sites_apart_Å": 3.64, "energy_above_the_nearest_pair_eV": {"r2SCAN": 0.14}}, {"sites_apart_Å": 3.64, "energy_above_the_nearest_pair_eV": {"r2SCAN": 0.15}}, {"sites_apart_Å": 4.37, "energy_above_the_nearest_pair_eV": {"r2SCAN": 0.15}}, {"sites_apart_Å": 4.37, "energy_above_the_nearest_pair_eV": {"r2SCAN": 0.16}}]}}, "stable_charges_in_HSE06": [1, 0, -1], "charge_transition_levels": [{"transition": "(+1/0)", "above_valence_band_eV": {"HSE06": 5.18, "PBE0": 5.57, "r2SCAN": 4.53, "r2SCAN_in_the_large_cell": 4.54}, "below_conduction_band_in_HSE06_eV": 0.41}, {"transition": "(0/-1)", "above_valence_band_eV": {"HSE06": 5.29, "PBE0": 5.67, "r2SCAN": 4.72, "r2SCAN_in_the_large_cell": 4.72}, "below_conduction_band_in_HSE06_eV": 0.31}], "parts_alone": {"Ga_Al": {"stable_charges_in_HSE06": [0], "charge_transition_levels": []}, "S_N": {"stable_charges_in_HSE06": [1, 0], "charge_transition_levels": [{"transition": "(+1/0)", "above_valence_band_eV": {"HSE06": 5.29, "PBE0": 5.67, "r2SCAN": 4.65, "r2SCAN_in_the_large_cell": 4.67}, "below_conduction_band_in_HSE06_eV": 0.3}], "levels_at_or_just_beyond_an_edge_in_HSE06": [{"transition": "(0/-1)", "above_valence_band_eV": {"HSE06": 5.71, "PBE0": 6.09, "r2SCAN": 5.27, "r2SCAN_in_the_large_cell": 5.22}, "below_conduction_band_in_HSE06_eV": -0.11, "below_conduction_band_in_PBE0_eV": 0.24}]}}, "states": [{"method": "HSE06", "charge": 3, "stable_for_fermi_levels_eV": null, "net_spin_μB": 0, "structure": "One Ga lies 0.47 Å from a 4-fold site of Al, with 3 N at 1.87 to 1.90 Å and 1 S at 2.24 Å. One S lies 0.54 Å from a 4-fold site of N, with 1 N at 1.84 Å, 1 Ga at 2.24 Å and 3 Al at 2.41 to 2.45 Å. Those two atoms are 2.24 Å apart. Of the host's other atoms, these have drawn together: Al–Al from 3.07 to 2.56 Å, Al–Al from 3.07 to 2.56 Å, Al–N from 3.08 to 2.02 Å and Al–N from 3.08 to 2.14 Å. Of the host's other atoms, these have drawn apart: N–Al from 1.90 to 3.27 Å.", "energy_eV": {"HSE06": -3761.651}, "of_which_Kumagai_Oba_correction_eV": 1.982}, {"method": "HSE06", "charge": 1, "stable_for_fermi_levels_eV": [0.0, 5.18], "net_spin_μB": 0, "structure": "One Ga lies 0.30 Å from a 4-fold site of Al, with 3 N at 1.90 to 1.91 Å and 1 S at 2.23 Å. One S lies on a 4-fold site of N, with 3 Al at 2.21 to 2.26 Å and 1 Ga at 2.23 Å. Those two atoms are 2.23 Å apart.", "energy_eV": {"HSE06": -3763.094}, "of_which_Kumagai_Oba_correction_eV": 0.305, "nearest_atoms": ["Ga 0.90 0.52 0.38", "S -0.90 -0.52 -0.38", "N 2.30 -0.54 -0.34", "N 0.69 2.27 -0.34", "N 0.69 0.40 2.28", "Al -2.68 0.53 0.38", "Al -0.89 -2.60 0.38", "Al -0.89 -0.51 -2.64"], "next_state_found": {"method": "HSE06", "higher_by_eV": {"HSE06": 0.1}, "net_spin_μB": 0, "structure": "One S lies on a 4-fold site of N, with 3 Al at 2.20 to 2.21 Å and 1 Ga at 2.26 Å. One Ga lies 0.36 Å from a 4-fold site of Al, with 3 N at 1.90 Å and 1 S at 2.26 Å. Those two atoms are 2.26 Å apart."}}, {"method": "HSE06", "charge": 0, "stable_for_fermi_levels_eV": [5.18, 5.29], "net_spin_μB": 1, "structure": "One Ga lies 0.58 Å from a 4-fold site of Al, with 3 N at 1.96 to 1.97 Å, 1 S at 2.36 Å and 2 Al at 2.63 Å. One S lies on a 4-fold site of N, with 3 Al at 2.21 to 2.25 Å and 1 Ga at 2.36 Å. Those two atoms are 2.36 Å apart. Its largest moments, in μB, are 0.30 on Ga and 0.10 on N.", "energy_eV": {"HSE06": -3757.91}, "of_which_Kumagai_Oba_correction_eV": 0, "nearest_atoms": ["Ga 0.97 0.56 0.39", "S -0.97 -0.56 -0.39", "N 0.46 2.23 -0.48", "N 2.16 -0.72 -0.48", "N 0.49 0.28 2.28", "Al -1.05 -2.65 0.29", "Al -2.82 0.42 0.30", "Al -1.05 -0.60 -2.64", "Al 3.57 0.32 0.22", "Al 2.07 2.94 0.22"], "next_state_found": {"method": "HSE06", "higher_by_eV": {"HSE06": 0.17}, "net_spin_μB": 1, "structure": "One S lies on a 4-fold site of N, with 3 Al at 2.21 to 2.30 Å and 1 Ga at 2.25 Å. One Ga lies 0.30 Å from a 4-fold site of Al, with 3 N at 1.90 to 1.91 Å and 1 S at 2.25 Å. Those two atoms are 2.25 Å apart. Its largest moments, in μB, are 0.29 on Al."}}, {"method": "HSE06", "charge": -1, "stable_for_fermi_levels_eV": [5.29, 5.6], "net_spin_μB": 0, "structure": "One Ga lies 0.73 Å from a 4-fold site of Al, with 3 N at 2.05 to 2.06 Å, 1 S at 2.44 Å and 2 Al at 2.44 to 2.45 Å. One S lies on a 4-fold site of N, with 3 Al at 2.21 to 2.24 Å and 1 Ga at 2.44 Å. Those two atoms are 2.44 Å apart.", "energy_eV": {"HSE06": -3752.617}, "of_which_Kumagai_Oba_correction_eV": 0.082, "nearest_atoms": ["Ga 1.00 0.57 0.40", "S -1.00 -0.57 -0.40", "N 0.32 2.25 -0.57", "N 0.36 0.21 2.33", "N 2.11 -0.85 -0.59", "Al -1.13 -2.68 0.24", "Al -2.89 0.36 0.25", "Al -1.12 -0.65 -2.64", "Al 3.41 0.30 0.19", "Al 1.97 2.81 0.19"]}, {"method": "HSE06", "charge": -2, "stable_for_fermi_levels_eV": null, "net_spin_μB": 1, "structure": "One Ga lies 0.60 Å from a 4-fold site of Al, with 3 N at 2.04 to 2.61 Å, 1 S at 2.36 Å and 2 Al at 2.62 to 2.65 Å. One S lies on a 4-fold site of N, with 3 Al at 2.21 to 2.32 Å and 1 Ga at 2.36 Å. Those two atoms are 2.36 Å apart. Of the host's other atoms, these have drawn together: N–Al from 3.08 to 2.03 Å. Its largest moments, in μB, are 0.28 on Al.", "energy_eV": {"HSE06": -3746.513}, "of_which_Kumagai_Oba_correction_eV": 0.455}], "search": {"charges_tried": [-3, -2, -1, 0, 1, 2, 3], "r2SCAN_relaxations_in_the_small_cell": 339, "r2SCAN_relaxations_in_the_main_cell": 31, "HSE06_relaxations": 14}, "host_crystal": {"lattice": "relaxed in r²SCAN", "primitive_cell_Å": ["3.1066 0.0000 0.0000", "-1.5533 2.6904 0.0000", "0.0000 0.0000 4.9785"], "atoms_Å": ["Al 0.0000 1.7936 0.0010", "Al 1.5533 0.8968 2.4902", "N 0.0000 1.7936 1.9008", "N 1.5533 0.8968 4.3900"], "static_permittivity_in_r2SCAN_xx_yy_zz": [7.7, 7.7, 9.1], "supercells": {"small": {"atoms": 72, "nearest_image_Å": 9.6}, "main": {"atoms": 160, "nearest_image_Å": 12.4, "matrix": [[-4, 0, 0], [1, -2, 2], [2, 5, 0]], "k_point": [0.188, 0.145, 0.25]}, "large": {"atoms": 320, "nearest_image_Å": 15.9}}}, "run_times": ["search of many r²SCAN relaxations, four at a time, in the small cell, 10 runs (72 atoms): 365 to 636 s each on 16 vCPUs (AMD EPYC).", "r²SCAN relaxation, in the main cell, 37 runs: 26 to 198 s each on 8 vCPUs (AMD EPYC, Intel Xeon).", "HSE06 band edges, in the primitive cell (4 atoms): 8 s on 32 vCPUs (AMD EPYC).", "r²SCAN band edges, in the primitive cell, 2 runs (4 atoms): 6 to 10 s each on 32 vCPUs (AMD EPYC).", "HSE06 relaxation, in the main cell, 15 runs: 5 to 9 s each on one H100.", "r²SCAN relaxation, in the large cell: 29 s on 32 vCPUs (AMD EPYC).", "r²SCAN relaxation, in the large cell, 3 runs: 5 to 7 s each on one H100.", "PBE0 relaxation, in the main cell, 4 runs: 4 to 6 s each on one H100.", "PBE0 band edges, in the primitive cell (4 atoms): 9 s on 32 vCPUs (AMD EPYC)."]}